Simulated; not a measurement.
{"formula": "HfRhPdGa", "space_group": "F-43m", "property": "orbital make-up of the electronic states", "method": {"name": "r²SCAN, with Löwdin's projections of the states", "program": "our DFT code", "known_error": "In our tests on 61 crystals, our DFT code and VASP agreed within 0.05 eV on a centre and 1 point on a share nine times in ten, but another choice of orbitals often changes a share by 10 to 60% of itself, and typically moves a centre by 0.1 eV, or by 0.3 for an early metal's d and 0.7 for a metal's p."}, "notes": ["Our DFT code projects the states on free atoms' orbitals, made orthogonal by Löwdin's method, and our own script averages over energy, so counts and shares are approximate.", "A shell's centre is the mean energy of the middle 80% of its filled states, over all its element's atoms, and its marks are the means around their 10% and 90% points. Its count includes its share of the bonds, so a formally empty shell has one too.", "Energies are from the Fermi level, and states are counted down to −12 eV, or −17 for Hf 5d, Ga 4s and Ga 4p. A shell may have gaps between its marks, so its centre is a mean and needn't be a level. Weight in a distant band can pull a mark far out, and the centre too.", "Densities of states are of both spins, and are converged to about 5%, except beside narrow peaks and in dips. Those at the Fermi level are averaged over about 0.1 eV, so beside a steep edge they take in its tail.", "The rest of the states lies in shells that aren't named, such as most elements' outer s, or in no orbital, as between the atoms. Most metals' empty p shells aren't projected on, so their neighbours' counts and shares take in part of that weight.", "These states are calculated without spin–orbit coupling, which would split Hf 5d."], "values": {"filled_shells": {"Hf 5d": {"electrons_per_atom": 2.8, "centre_eV": -3.39, "lower_mark_eV": -6.4, "upper_mark_eV": -0.6}, "Rh 4d": {"electrons_per_atom": 8.4, "centre_eV": -2.94, "lower_mark_eV": -4.8, "upper_mark_eV": -1.4}, "Pd 4d": {"electrons_per_atom": 9.2, "centre_eV": -4.1, "lower_mark_eV": -5.3, "upper_mark_eV": -2.2}, "Ga 4s": {"electrons_per_atom": 1.1, "centre_eV": -7.4, "lower_mark_eV": -8.9, "upper_mark_eV": -2.3}, "Ga 4p": {"electrons_per_atom": 2.4, "centre_eV": -3.62, "lower_mark_eV": -6.0, "upper_mark_eV": -0.5}}, "states_at_the_fermi_level_per_eV_per_atom": 0.59, "mean_states_per_eV_per_atom_in_ranges_from_the_fermi_level": {"−1.5 to 0 eV": 0.4, "−0.3 to 0 eV": 0.62, "0 to 0.3 eV": 0.53, "0 to 1.5 eV": 0.43}, "shares_at_the_fermi_level_percent": {"Rh 4d": 30, "Hf 5d": 23, "Ga 4p": 21, "Pd 4d": 15, "Ga 4s": 2, "the rest": 9}, "states_at_the_fermi_level_per_eV_per_atom_of_its_element": {"Hf 5d": 0.53, "Rh 4d": 0.72, "Pd 4d": 0.35, "Ga 4s": 0.044, "Ga 4p": 0.49}}, "structure": {"cell": {"a": 6.321}, "sites": [["Hf", "4a", 0, 0, 0], ["Rh", "4c", 0.25, 0.25, 0.25], ["Pd", "4d", 0.75, 0.75, 0.75], ["Ga", "4b", 0.5, 0.5, 0.5]], "relaxed_in": "r²SCAN", "starting_structure": "a calculated one from the Alexandria database"}, "ground_state": {"method": "r²SCAN", "program": "our DFT code", "energy_above_hull_meV_per_atom": 74, "magnetic_order": "none"}, "notes_on_the_results": {"notes": ["Within 1.5 eV of the Fermi level the density of states, per eV and atom and averaged over about 0.1 eV, is highest (0.80) at −0.50 eV. It stays above half of that from −0.72 to +0.93 eV. Within 1.5 eV of the Fermi level it is lowest (0.081) at −1.00 eV."]}, "run_times": {"this_property": ["Our DFT code, r²SCAN single point with density of states (4 atoms, 10×10×10 k-mesh, 18×18×18 k-mesh for the density of states): 19 s on 4 vCPUs (Intel Xeon)."]}}